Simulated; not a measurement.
{"material": "amorphous Ga₂₄Sb₁₂Se₆₄", "family": "infrared chalcogenide glasses", "design": {"base": "Se", "second": "Ga", "second_percent": 24, "third": "Sb", "third_percent": 12, "fourth": null, "fourth_percent": 0}, "nominal_atomic_percent": {"Ga": 24.0, "Sb": 12.0, "Se": 64.0}, "method": "One cell of this glass. A learned potential (a NEP) made a melt of about 100 atoms at 1400 K. The DFT code then cooled it on r²SCAN+rVV10's own forces, from 1200 to 300 K at 14 K/ps under 0.3 GPa, at Γ, with large-core PAW datasets, a cutoff of 300 eV, a smearing of 0.15 eV, steps of 10 fs and a loose convergence of the electrons. It then relaxed the atoms and the volume at 0 K, with its usual datasets. One cell's values scatter about the glass's. The load was chosen to bring six trial glasses near their measured densities when a learned potential cooled them. So fast a quench leaves more disorder than a real glass has, and the composition may really crystallise or unmix. The DFT code calculated the cells in r²SCAN+rVV10 at Γ, without spin. A cell counts as relaxed if no force is over 0.15 eV/Å. A learned potential proposes how the ions follow a strain or a field, and directions in which it slides are pinned. That can leave one cell's modulus a fifth too high. The moduli are Voigt's averages, an upper bound. Neighbours are counted within 0.4 Å of the sum of their covalent radii but not across four-membered rings, and their means are over the atoms. The mean bond length averages each kind of bond's median. The formation energy is from the elements' crystals, in the same build and at the same cutoff but on their own k-meshes, with no correction. The electrons' responses are plain r²SCAN's. ε∞ and the Born charges are by perturbation theory, on a shifted 2×2×2 mesh. The spectrum is the DFT code's, of independent electrons on a 2×2×2 mesh, with the empty bands raised by HSE06's shift. Tauc's line is fitted where α is 100,000 to 400,000 per cm. The index is at 1550 nm, from that spectrum alone. The index leaves out the defects' absorption, below the Tauc gap or under 0.25 eV in r²SCAN. From that cut up to the foot of the range of Tauc's fit, or to 0.2 eV above the cut if that is higher, ε₂ is capped by a curve of Tauc's form, (1 − cut/E)², which is scaled to meet the spectrum there, so that ε₂ falls to zero with no step. That shape is a choice. The cut, and the share of ε₂ that the cap keeps, are the whole glass's. A nearly gapless cell's index can be a fifth from the others'. In plain r²SCAN this cell's gap is 1.39 eV at Γ, but 1.30 eV on the spectrum's mesh, so a gap at Γ overstates its band gap.", "check_against_measurements": "None of these values has been checked against measurements.", "atoms_in_the_cell": {"Ga": 24, "Sb": 12, "Se": 64}, "density_g_per_cm3": 4.772, "youngs_modulus_gpa": null, "mean_coordination": 2.94, "mean_bond_length_angstrom": 2.493, "formation_energy_ev_per_atom": -0.401, "static_dielectric_constant": 13.893, "refractive_index": 2.714, "tauc_gap_ev": 1.704, "bulk_modulus_gpa": null, "shear_modulus_gpa": null, "electronic_dielectric_constant": 7.542, "hse06_gap_between_levels_at_gamma_ev": 1.817, "failures": [], "structure_relaxed_by_dft": {"cubic_cell_side_angstrom": 14.177, "positions_angstrom": {"Ga": [[3.301, 13.704, 4.042], [5.18, 9.357, 8.219], [3.014, 12.206, 6.986], [13.503, 12.223, 4.393], [8.825, 2.654, 8.348], [12.003, 10.6, 6.98], [4.768, 11.2, 11.165], [10.751, 11.88, 12.746], [0.881, 4.45, 10.277], [7.44, 11.152, 13.783], [1.99, 10.191, 10.019], [10.643, 8.655, 10.153], [14.075, 3.742, 7.486], [0.35, 6.491, 3.609], [5.91, 6.683, 6.698], [10.896, 6.727, 2.57], [8.67, 2.243, 5.16], [8.763, 9.03, 7.174], [9.14, 6.048, 8.295], [4.204, 1.143, 1.319], [12.797, 11.667, 10.385], [8.687, 0.533, 0.085], [9.853, 8.206, 13.43], [5.691, 2.888, 13.272]], "Sb": [[0.873, 13.252, 0.442], [11.08, 2.33, 1.368], [0.683, 6.829, 13.284], [6.157, 0.466, 9.985], [7.361, 7.585, 1.768], [4.299, 9.078, 0.07], [2.114, 6.647, 6.861], [3.914, 6.744, 3.11], [1.575, 3.029, 4.327], [11.866, 0.294, 7.374], [10.022, 10.804, 2.642], [6.998, 13.313, 6.637]], "Se": [[2.601, 12.481, 10.719], [14.006, 1.352, 3.344], [4.809, 12.241, 5.31], [11.01, 4.822, 4.002], [12.21, 8.415, 8.248], [6.514, 9.003, 6.099], [1.419, 13.158, 5.404], [14.131, 1.488, 6.972], [6.24, 11.192, 9.314], [4.569, 5.86, 12.17], [13.022, 7.659, 2.199], [8.576, 12.976, 12.591], [11.103, 10.109, 0.266], [13.622, 11.884, 2.01], [9.287, 8.41, 3.564], [13.942, 5.69, 5.946], [13.934, 9.551, 10.466], [9.67, 11.147, 6.732], [6.422, 5.621, 3.057], [3.672, 9.084, 11.32], [3.345, 13.072, 1.733], [3.258, 6.448, 14.128], [7.825, 0.176, 4.437], [10.288, 14.1, 1.74], [6.64, 1.581, 0.975], [6.458, 5.2, 13.342], [0.2, 1.536, 1.016], [7.961, 5.528, 6.228], [11.365, 7.25, 11.868], [4.956, 7.052, 8.83], [9.269, 4.359, 9.913], [1.893, 8.138, 4.503], [0.219, 2.5, 11.463], [12.128, 2.969, 10.696], [0.677, 9.445, 13.409], [7.73, 9.05, 12.722], [9.206, 3.57, 3.096], [3.954, 1.87, 3.74], [1.573, 6.598, 10.891], [13.053, 9.975, 4.98], [9.578, 6.209, 0.634], [13.427, 12.244, 8.121], [2.196, 4.065, 8.273], [12.696, 13.179, 12.262], [11.623, 13.629, 4.956], [10.623, 7.334, 6.711], [4.105, 5.446, 5.524], [6.282, 2.79, 10.914], [2.849, 13.807, 8.795], [9.705, 2.531, 13.389], [5.06, 9.105, 2.753], [2.032, 9.647, 1.162], [6.862, 3.171, 6.821], [2.768, 9.932, 7.689], [12.721, 4.748, 9.25], [1.349, 4.665, 2.38], [5.421, 1.118, 7.469], [10.425, 11.031, 10.448], [3.39, 2.455, 13.738], [8.392, 8.08, 9.409], [10.511, 2.724, 6.604], [7.64, 11.489, 1.967], [8.618, 0.36, 9.017], [5.184, 11.918, 13.395]]}}, "notes_on_the_results": {"why_null": "Values of youngs_modulus_gpa, bulk_modulus_gpa and shear_modulus_gpa that aren't known to be sound are left out."}, "run_times": ["melt and quench on a learned NEP in LAMMPS, and an anneal on PET-MAD-S 1.6, of which only 4 hot melts are used here, 6 runs (100 atoms): 1,305 to 1,489 s each on 4 vCPUs (AMD EPYC).", "r²SCAN+rVV10 dynamics in the DFT code, for one of a quench's four stages, 16 runs (100 atoms): 181 to 305 s each on one H100.", "r²SCAN+rVV10 relaxation, 4 runs (100 atoms): 75 to 209 s each on 8 vCPUs (AMD EPYC, Intel Xeon).", "r²SCAN optical spectrum and HSE06 levels in the DFT code, 4 runs (100 atoms): 204 to 439 s each on 16 vCPUs (Intel Xeon).", "r²SCAN+rVV10 elastic constants in the DFT code, with the ions' moves proposed by the learned potential PET-MAD-S 1.6, 4 runs (100 atoms): 213 to 583 s each on 16 vCPUs (AMD EPYC, Intel Xeon).", "r²SCAN response to a field in the DFT code, 4 runs (100 atoms): 20 to 24 s each on one H100.", "r²SCAN+rVV10 force constants in the DFT code, along moves proposed by the learned potential PET-MAD-S 1.6, 4 runs (100 atoms): 116 to 391 s each on 16 vCPUs (AMD EPYC, Intel Xeon)."]}